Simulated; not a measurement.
{"series": "on hydroxylated monoclinic HfO₂(001), with 7.6 bridging OH per nm²: a precursor of Al binds at O–H and loses Me as CH₄", "what_changes": "the rest of the precursor", "about": "These values are gathered from the members' own records, and the series may have further members that aren't given here. A pair of members is compared in the methods that have both. The methods disagree on it if two put it in opposite orders, each by more than any stated margin, and it's otherwise too close to tell if one is within that margin. Signs are counted likewise. A percentage is null where the mean size is within the margin. Agreement between methods doesn't show that they're right.", "quantities": [{"quantity": "the barrier from the lowest earlier minimum on the surface to the saddle, in eV", "methods_and_checks": ["Plane-wave PAW DFT on slabs in VASP 6.6.1, with no zero-point terms. A learned potential proposed the structures, r²SCAN+rVV10 converged them, and any other method is a single point on those. This sort of step missed our check against measurements. Against 4 measured apparent activation energies, of silanes with silica's OH and of water with Al–CH₃, with zero-point terms added, r²SCAN+rVV10 was off by 0.27 eV on average (31% of their mean size), and too low in 2. On the same structures the error was 0.26 eV (30%) in HSE06-D3(BJ), 0.28 eV (33%) in rev-vdW-DF2, 0.48 eV (56%) in RPBE. Of 5 differences over 0.3 eV between those cases, r²SCAN+rVV10 had the right sign in 3, and was off by 0.45 eV (55%) on average. One reference was measured in supercritical CO₂, and one is our slope through two measured rates. No barrier of a metal precursor, or on a nitride, was checked. As a rough test of energies, one molecule's ligand exchanges in r²SCAN+rVV10 released this share of a whole cycle's measured heat, which includes the film's condensation: 72% for Al₂O₃. These checks, and any counts of repeated searches, are from calculations in our DFT code, another code. On our DFT code's structures for 81 cases, VASP's barriers and energies differed from that code's by a mean 0.016 eV in r²SCAN+rVV10 (1.4% of their mean size), by 0.009 eV or less in HSE06-D3(BJ) and RPBE (under 1%), and by 0.031 eV in rev-vdW-DF2 (3%). In the 38 quickest of 64 cases that were repeated whole, r²SCAN+rVV10's values differed by a median 0.013 eV (1%). But three of those searches ended with another path or site, and had values up to fourfold, or 1.5 eV, apart. RPBE has no dispersion term, so can put a state that dispersion binds, as it does a large adsorbed molecule, far too high. The methods' agreement is therefore also counted without it."], "members": [{"member": "AlMe₂(OiPr) monomer", "r²SCAN+rVV10": 0.76, "HSE06-D3(BJ)": 0.82, "rev-vdW-DF2": 0.66, "RPBE": 0.6}, {"member": "AlMe₃ monomer", "r²SCAN+rVV10": 0.5, "HSE06-D3(BJ)": 0.54, "rev-vdW-DF2": 0.41, "RPBE": 0.29}], "agreement": {"margin": 0.03, "all methods but RPBE": {"on_each_member's_sign": {"agree": 2, "disagree": 0}, "on_each_pair's_order": {"agree": 1, "disagree": 0}}, "all methods": {"on_each_member's_sign": {"agree": 2, "disagree": 0}, "on_each_pair's_order": {"agree": 1, "disagree": 0}}, "HSE06-D3(BJ) against r²SCAN+rVV10": {"on_each_member's_sign": {"agree": 2, "disagree": 0}, "on_each_pair's_order": {"agree": 1, "disagree": 0}, "mean_difference": 0.05, "mean_absolute_difference_as_percent_of_the_mean_size": 7.9, "mean_absolute_difference_in_changes_between_members_as_percent_of_their_mean_size": 7.7}, "rev-vdW-DF2 against r²SCAN+rVV10": {"on_each_member's_sign": {"agree": 2, "disagree": 0}, "on_each_pair's_order": {"agree": 1, "disagree": 0}, "mean_difference": -0.095, "mean_absolute_difference_as_percent_of_the_mean_size": 15.1, "mean_absolute_difference_in_changes_between_members_as_percent_of_their_mean_size": 3.8}, "RPBE against r²SCAN+rVV10": {"on_each_member's_sign": {"agree": 2, "disagree": 0}, "on_each_pair's_order": {"agree": 1, "disagree": 0}, "mean_difference": -0.185, "mean_absolute_difference_as_percent_of_the_mean_size": 29.4, "mean_absolute_difference_in_changes_between_members_as_percent_of_their_mean_size": 19.2}}}, {"quantity": "the largest rise on the whole way from the reactants to the products, any desorption included, in eV", "methods_and_checks": ["Plane-wave PAW DFT on slabs in VASP 6.6.1, with no zero-point terms. A learned potential proposed the structures, r²SCAN+rVV10 converged them, and any other method is a single point on those. This sort of step missed our check against measurements. Against 4 measured apparent activation energies, of silanes with silica's OH and of water with Al–CH₃, with zero-point terms added, r²SCAN+rVV10 was off by 0.27 eV on average (31% of their mean size), and too low in 2. On the same structures the error was 0.26 eV (30%) in HSE06-D3(BJ), 0.28 eV (33%) in rev-vdW-DF2, 0.48 eV (56%) in RPBE. Of 5 differences over 0.3 eV between those cases, r²SCAN+rVV10 had the right sign in 3, and was off by 0.45 eV (55%) on average. One reference was measured in supercritical CO₂, and one is our slope through two measured rates. No barrier of a metal precursor, or on a nitride, was checked. As a rough test of energies, one molecule's ligand exchanges in r²SCAN+rVV10 released this share of a whole cycle's measured heat, which includes the film's condensation: 72% for Al₂O₃. These checks, and any counts of repeated searches, are from calculations in our DFT code, another code. On our DFT code's structures for 81 cases, VASP's barriers and energies differed from that code's by a mean 0.016 eV in r²SCAN+rVV10 (1.4% of their mean size), by 0.009 eV or less in HSE06-D3(BJ) and RPBE (under 1%), and by 0.031 eV in rev-vdW-DF2 (3%). In the 38 quickest of 64 cases that were repeated whole, r²SCAN+rVV10's values differed by a median 0.013 eV (1%). But three of those searches ended with another path or site, and had values up to fourfold, or 1.5 eV, apart. RPBE has no dispersion term, so can put a state that dispersion binds, as it does a large adsorbed molecule, far too high. The methods' agreement is therefore also counted without it."], "members": [{"member": "AlMe₂(OiPr) monomer", "r²SCAN+rVV10": 0.76, "HSE06-D3(BJ)": 0.82, "rev-vdW-DF2": 0.66, "RPBE": 0.6}, {"member": "AlMe₃ monomer", "r²SCAN+rVV10": 0.5, "HSE06-D3(BJ)": 0.54, "rev-vdW-DF2": 0.41, "RPBE": 0.29}], "agreement": {"margin": 0.03, "all methods but RPBE": {"on_each_member's_sign": {"agree": 2, "disagree": 0}, "on_each_pair's_order": {"agree": 1, "disagree": 0}}, "all methods": {"on_each_member's_sign": {"agree": 2, "disagree": 0}, "on_each_pair's_order": {"agree": 1, "disagree": 0}}, "HSE06-D3(BJ) against r²SCAN+rVV10": {"on_each_member's_sign": {"agree": 2, "disagree": 0}, "on_each_pair's_order": {"agree": 1, "disagree": 0}, "mean_difference": 0.05, "mean_absolute_difference_as_percent_of_the_mean_size": 7.9, "mean_absolute_difference_in_changes_between_members_as_percent_of_their_mean_size": 7.7}, "rev-vdW-DF2 against r²SCAN+rVV10": {"on_each_member's_sign": {"agree": 2, "disagree": 0}, "on_each_pair's_order": {"agree": 1, "disagree": 0}, "mean_difference": -0.095, "mean_absolute_difference_as_percent_of_the_mean_size": 15.1, "mean_absolute_difference_in_changes_between_members_as_percent_of_their_mean_size": 3.8}, "RPBE against r²SCAN+rVV10": {"on_each_member's_sign": {"agree": 2, "disagree": 0}, "on_each_pair's_order": {"agree": 1, "disagree": 0}, "mean_difference": -0.185, "mean_absolute_difference_as_percent_of_the_mean_size": 29.4, "mean_absolute_difference_in_changes_between_members_as_percent_of_their_mean_size": 19.2}}}, {"quantity": "the saddle's energy from the gas, in eV", "methods_and_checks": ["Plane-wave PAW DFT on slabs in VASP 6.6.1, with no zero-point terms. A learned potential proposed the structures, r²SCAN+rVV10 converged them, and any other method is a single point on those. This sort of step missed our check against measurements. Against 4 measured apparent activation energies, of silanes with silica's OH and of water with Al–CH₃, with zero-point terms added, r²SCAN+rVV10 was off by 0.27 eV on average (31% of their mean size), and too low in 2. On the same structures the error was 0.26 eV (30%) in HSE06-D3(BJ), 0.28 eV (33%) in rev-vdW-DF2, 0.48 eV (56%) in RPBE. Of 5 differences over 0.3 eV between those cases, r²SCAN+rVV10 had the right sign in 3, and was off by 0.45 eV (55%) on average. One reference was measured in supercritical CO₂, and one is our slope through two measured rates. No barrier of a metal precursor, or on a nitride, was checked. As a rough test of energies, one molecule's ligand exchanges in r²SCAN+rVV10 released this share of a whole cycle's measured heat, which includes the film's condensation: 72% for Al₂O₃. These checks, and any counts of repeated searches, are from calculations in our DFT code, another code. On our DFT code's structures for 81 cases, VASP's barriers and energies differed from that code's by a mean 0.016 eV in r²SCAN+rVV10 (1.4% of their mean size), by 0.009 eV or less in HSE06-D3(BJ) and RPBE (under 1%), and by 0.031 eV in rev-vdW-DF2 (3%). In the 38 quickest of 64 cases that were repeated whole, r²SCAN+rVV10's values differed by a median 0.013 eV (1%). But three of those searches ended with another path or site, and had values up to fourfold, or 1.5 eV, apart. RPBE has no dispersion term, so can put a state that dispersion binds, as it does a large adsorbed molecule, far too high. The methods' agreement is therefore also counted without it."], "members": [{"member": "AlMe₂(OiPr) monomer", "r²SCAN+rVV10": -2.14, "HSE06-D3(BJ)": -2.12, "rev-vdW-DF2": -1.82, "RPBE": -0.13}, {"member": "AlMe₃ monomer", "r²SCAN+rVV10": -1.36, "HSE06-D3(BJ)": -1.36, "rev-vdW-DF2": -1.13, "RPBE": 0.04}], "agreement": {"margin": 0.03, "all methods but RPBE": {"on_each_member's_sign": {"agree": 2, "disagree": 0}, "on_each_pair's_order": {"agree": 1, "disagree": 0}}, "all methods": {"on_each_member's_sign": {"agree": 1, "disagree": 1}, "on_each_pair's_order": {"agree": 1, "disagree": 0}}, "HSE06-D3(BJ) against r²SCAN+rVV10": {"on_each_member's_sign": {"agree": 2, "disagree": 0}, "on_each_pair's_order": {"agree": 1, "disagree": 0}, "mean_difference": 0.01, "mean_absolute_difference_as_percent_of_the_mean_size": 0.6, "mean_absolute_difference_in_changes_between_members_as_percent_of_their_mean_size": 2.6}, "rev-vdW-DF2 against r²SCAN+rVV10": {"on_each_member's_sign": {"agree": 2, "disagree": 0}, "on_each_pair's_order": {"agree": 1, "disagree": 0}, "mean_difference": 0.275, "mean_absolute_difference_as_percent_of_the_mean_size": 15.7, "mean_absolute_difference_in_changes_between_members_as_percent_of_their_mean_size": 11.5}, "RPBE against r²SCAN+rVV10": {"on_each_member's_sign": {"agree": 1, "disagree": 1}, "on_each_pair's_order": {"agree": 1, "disagree": 0}, "mean_difference": 1.71, "mean_absolute_difference_as_percent_of_the_mean_size": 97.4, "mean_absolute_difference_in_changes_between_members_as_percent_of_their_mean_size": 78.2}}}, {"quantity": "the adsorption energy, in eV", "methods_and_checks": ["Plane-wave PAW DFT on slabs in VASP 6.6.1, with no zero-point terms. A learned potential proposed the structures, r²SCAN+rVV10 converged them, and any other method is a single point on those. This sort of step missed our check against measurements. Against 4 measured apparent activation energies, of silanes with silica's OH and of water with Al–CH₃, with zero-point terms added, r²SCAN+rVV10 was off by 0.27 eV on average (31% of their mean size), and too low in 2. On the same structures the error was 0.26 eV (30%) in HSE06-D3(BJ), 0.28 eV (33%) in rev-vdW-DF2, 0.48 eV (56%) in RPBE. Of 5 differences over 0.3 eV between those cases, r²SCAN+rVV10 had the right sign in 3, and was off by 0.45 eV (55%) on average. One reference was measured in supercritical CO₂, and one is our slope through two measured rates. No barrier of a metal precursor, or on a nitride, was checked. As a rough test of energies, one molecule's ligand exchanges in r²SCAN+rVV10 released this share of a whole cycle's measured heat, which includes the film's condensation: 72% for Al₂O₃. These checks, and any counts of repeated searches, are from calculations in our DFT code, another code. On our DFT code's structures for 81 cases, VASP's barriers and energies differed from that code's by a mean 0.016 eV in r²SCAN+rVV10 (1.4% of their mean size), by 0.009 eV or less in HSE06-D3(BJ) and RPBE (under 1%), and by 0.031 eV in rev-vdW-DF2 (3%). In the 38 quickest of 64 cases that were repeated whole, r²SCAN+rVV10's values differed by a median 0.013 eV (1%). But three of those searches ended with another path or site, and had values up to fourfold, or 1.5 eV, apart. RPBE has no dispersion term, so can put a state that dispersion binds, as it does a large adsorbed molecule, far too high. The methods' agreement is therefore also counted without it."], "members": [{"member": "AlMe₂(OiPr) monomer", "r²SCAN+rVV10": -2.9, "HSE06-D3(BJ)": -2.94, "rev-vdW-DF2": -2.48, "RPBE": -0.73}, {"member": "AlMe₃ monomer", "r²SCAN+rVV10": -1.86, "HSE06-D3(BJ)": -1.9, "rev-vdW-DF2": -1.53, "RPBE": -0.25}], "agreement": {"margin": 0.03, "all methods but RPBE": {"on_each_member's_sign": {"agree": 2, "disagree": 0}, "on_each_pair's_order": {"agree": 1, "disagree": 0}}, "all methods": {"on_each_member's_sign": {"agree": 2, "disagree": 0}, "on_each_pair's_order": {"agree": 1, "disagree": 0}}, "HSE06-D3(BJ) against r²SCAN+rVV10": {"on_each_member's_sign": {"agree": 2, "disagree": 0}, "on_each_pair's_order": {"agree": 1, "disagree": 0}, "mean_difference": -0.04, "mean_absolute_difference_as_percent_of_the_mean_size": 1.7, "mean_absolute_difference_in_changes_between_members_as_percent_of_their_mean_size": 0.0}, "rev-vdW-DF2 against r²SCAN+rVV10": {"on_each_member's_sign": {"agree": 2, "disagree": 0}, "on_each_pair's_order": {"agree": 1, "disagree": 0}, "mean_difference": 0.375, "mean_absolute_difference_as_percent_of_the_mean_size": 15.8, "mean_absolute_difference_in_changes_between_members_as_percent_of_their_mean_size": 8.7}, "RPBE against r²SCAN+rVV10": {"on_each_member's_sign": {"agree": 2, "disagree": 0}, "on_each_pair's_order": {"agree": 1, "disagree": 0}, "mean_difference": 1.89, "mean_absolute_difference_as_percent_of_the_mean_size": 79.4, "mean_absolute_difference_in_changes_between_members_as_percent_of_their_mean_size": 53.8}}}, {"quantity": "the reaction energy, in eV", "methods_and_checks": ["Plane-wave PAW DFT on slabs in VASP 6.6.1, with no zero-point terms. A learned potential proposed the structures, r²SCAN+rVV10 converged them, and any other method is a single point on those. This sort of step missed our check against measurements. Against 4 measured apparent activation energies, of silanes with silica's OH and of water with Al–CH₃, with zero-point terms added, r²SCAN+rVV10 was off by 0.27 eV on average (31% of their mean size), and too low in 2. On the same structures the error was 0.26 eV (30%) in HSE06-D3(BJ), 0.28 eV (33%) in rev-vdW-DF2, 0.48 eV (56%) in RPBE. Of 5 differences over 0.3 eV between those cases, r²SCAN+rVV10 had the right sign in 3, and was off by 0.45 eV (55%) on average. One reference was measured in supercritical CO₂, and one is our slope through two measured rates. No barrier of a metal precursor, or on a nitride, was checked. As a rough test of energies, one molecule's ligand exchanges in r²SCAN+rVV10 released this share of a whole cycle's measured heat, which includes the film's condensation: 72% for Al₂O₃. These checks, and any counts of repeated searches, are from calculations in our DFT code, another code. On our DFT code's structures for 81 cases, VASP's barriers and energies differed from that code's by a mean 0.016 eV in r²SCAN+rVV10 (1.4% of their mean size), by 0.009 eV or less in HSE06-D3(BJ) and RPBE (under 1%), and by 0.031 eV in rev-vdW-DF2 (3%). In the 38 quickest of 64 cases that were repeated whole, r²SCAN+rVV10's values differed by a median 0.013 eV (1%). But three of those searches ended with another path or site, and had values up to fourfold, or 1.5 eV, apart. RPBE has no dispersion term, so can put a state that dispersion binds, as it does a large adsorbed molecule, far too high. The methods' agreement is therefore also counted without it."], "members": [{"member": "AlMe₂(OiPr) monomer", "r²SCAN+rVV10": -4.38, "HSE06-D3(BJ)": -4.36, "rev-vdW-DF2": -4.0, "RPBE": -2.67}, {"member": "AlMe₃ monomer", "r²SCAN+rVV10": -3.35, "HSE06-D3(BJ)": -3.31, "rev-vdW-DF2": -3.03, "RPBE": -2.04}], "agreement": {"margin": 0.03, "all methods but RPBE": {"on_each_member's_sign": {"agree": 2, "disagree": 0}, "on_each_pair's_order": {"agree": 1, "disagree": 0}}, "all methods": {"on_each_member's_sign": {"agree": 2, "disagree": 0}, "on_each_pair's_order": {"agree": 1, "disagree": 0}}, "HSE06-D3(BJ) against r²SCAN+rVV10": {"on_each_member's_sign": {"agree": 2, "disagree": 0}, "on_each_pair's_order": {"agree": 1, "disagree": 0}, "mean_difference": 0.03, "mean_absolute_difference_as_percent_of_the_mean_size": 0.8, "mean_absolute_difference_in_changes_between_members_as_percent_of_their_mean_size": 1.9}, "rev-vdW-DF2 against r²SCAN+rVV10": {"on_each_member's_sign": {"agree": 2, "disagree": 0}, "on_each_pair's_order": {"agree": 1, "disagree": 0}, "mean_difference": 0.35, "mean_absolute_difference_as_percent_of_the_mean_size": 9.1, "mean_absolute_difference_in_changes_between_members_as_percent_of_their_mean_size": 5.8}, "RPBE against r²SCAN+rVV10": {"on_each_member's_sign": {"agree": 2, "disagree": 0}, "on_each_pair's_order": {"agree": 1, "disagree": 0}, "mean_difference": 1.51, "mean_absolute_difference_as_percent_of_the_mean_size": 39.1, "mean_absolute_difference_in_changes_between_members_as_percent_of_their_mean_size": 38.8}}}]}